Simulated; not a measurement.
{"formula": "V4CrAl3", "space_group": "Pmmm", "property": "Bader charges", "method": {"name": "r²SCAN, with Bader's analysis of the density", "program": "our DFT code", "known_error": "In our tests on over 100 crystals, our DFT code's and VASP's mean charges of an element differed by 0.01 e in the median, and by about 0.3 e at most, in perchlorates, where our DFT code's match a calculation with all the electrons."}, "notes": ["Sites are numbered by element in the order of the structure's list, and are given only where an element's atoms differ by 0.05 e or more.", "A Bader charge is not an oxidation state: in a salt it's usually smaller, and in an alloy it also counts how the atoms share the space.", "Our own script averages the atoms' charges, and gives any maximum of the density on a bond between two like atoms of a non-metal or metalloid to those atoms.", "Electrons between the atoms, as in an electride, count as an atom's unless the density has a maximum there.", "The remaining notes are on the crystal's structure and ground state.", "r²SCAN puts the magnetic metals Cr, Fe and Co too low in energy beside many of their compounds, so one that has been made can seem unstable, most of all where that element is among its competing phases.", "r²SCAN can give a metal moments that are too large, or that the real one lacks, and can choose the wrong order.", "r²SCAN's large moments on V made several metals' volumes over 5% too large in our tests."], "values": {"mean_charges_e": {"V": 0.25, "Cr": -0.4, "Al": -0.2}, "charges_of_unlike_sites_e": {"Al1": -0.21, "Al2": -0.05, "Al3": -0.36}, "mean_basin_volumes_Å3": {"V": 13.5, "Cr": 15.8, "Al": 15.0}}, "structure": {"cell": {"a": 3.387, "b": 4.079, "c": 8.315}, "sites": [["V", "2q", 0, 0, 0.2483], ["V", "2t", 0.5, 0.5, 0.2574], ["Cr", "1b", 0.5, 0, 0], ["Al", "1d", 0.5, 0, 0.5], ["Al", "1e", 0, 0.5, 0], ["Al", "1g", 0, 0.5, 0.5]], "relaxed_in": "r²SCAN", "starting_structure": "a calculated one from the Alexandria database"}, "ground_state": {"method": "r²SCAN", "program": "our DFT code", "energy_above_hull_meV_per_atom": 81, "magnetic_order": "antiferromagnetic"}, "run_times": {"this_property": ["Our DFT code, r²SCAN single point with Bader charges (16 atoms, 396 k-points, spin-polarised): 91 s on 16 vCPUs (Intel Xeon)."]}}